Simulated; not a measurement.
{"series": "Pairs of P on a site of Te with a defect on a site of Te in zinc-blende CdTe, at the charge +1", "what_changes": "the partner", "about": "These values are gathered from the members' own records, and the series may have further members that aren't given here. A pair of members is compared in the methods that have both. The methods disagree on it if two put it in opposite orders, each by more than any stated margin, and it's otherwise too close to tell if one is within that margin. Signs are counted likewise. A percentage is null where the mean size is within the margin. Agreement between methods doesn't show that they're right.", "quantities": [{"quantity": "the relaxation volume with the Fermi level tied to the conduction band's edge, in Å³", "methods_and_checks": ["Plane-wave PAW DFT, from supercells' stresses, with each method on its own lattice. Against measurements, and as a share of their mean size, HSE06 missed the volumes of 12 dopants in Si, Ge, GaAs and diamond by 20% on average, the pressure shifts of 16 levels in Si, Ge, GaAs and InP by 19%, and the traceless dipoles of 6 defects in Si and diamond by 26%, with every clear sign right. Most of those levels' shifts are largely the band's own. No other host was checked, and so no oxide or nitride."], "members": [{"member": "As on a site of Te", "HSE06": 25.9, "DD-r²SCAN": 23.7, "r²SCAN": 22.3}, {"member": "P on a site of Te", "HSE06": 20.6, "DD-r²SCAN": 18.8, "r²SCAN": 17.4}, {"member": "a vacancy of Te", "HSE06": 23.7, "DD-r²SCAN": 22.5, "r²SCAN": 21.7}], "agreement": {"margin": 0.7, "all methods": {"on_each_member's_sign": {"agree": 3, "disagree": 0}, "on_each_pair's_order": {"agree": 2, "disagree": 0, "too_close_to_tell": 1}}, "DD-r²SCAN against HSE06": {"on_each_member's_sign": {"agree": 3, "disagree": 0}, "on_each_pair's_order": {"agree": 3, "disagree": 0}, "mean_difference": -1.73, "mean_absolute_difference_as_percent_of_the_mean_size": 7.4, "mean_absolute_difference_in_changes_between_members_as_percent_of_their_mean_size": 18.9}, "r²SCAN against HSE06": {"on_each_member's_sign": {"agree": 3, "disagree": 0}, "on_each_pair's_order": {"agree": 2, "disagree": 0, "too_close_to_tell": 1}, "mean_difference": -2.93, "mean_absolute_difference_as_percent_of_the_mean_size": 12.5, "mean_absolute_difference_in_changes_between_members_as_percent_of_their_mean_size": 30.2}}}]}